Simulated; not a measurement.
{"formula": "GeNb3S6", "space_group": "P6_3/mcm", "property": "pair of antisites", "of": {"defect": "Ge and Nb on each other's sites", "charge": 0}, "method": {"name": "r²SCAN supercell, relaxed in a fixed cell", "program": "dft", "known_error": "It wasn't checked against measurement; in our tests larger cells changed it by up to 0.52 eV, and may change it by more where the two atoms aren't neighbours or leave their sites."}, "notes": ["Two nearby atoms of unlike elements, from among Ge and Nb, were exchanged in a supercell of 60 atoms that repeats every 10.1 Å, and all atoms were relaxed in the fixed cell.", "An element's sites are numbered in the order in which the structure lists them."], "values": {"energy_to_exchange_two_nearby_atoms_eV": 2.74}, "structure": {"cell": {"a": 5.81, "c": 13.557}, "sites": [["Ge", "2b", 0, 0, 0], ["Nb", "2a", 0, 0, 0.25], ["Nb", "4c", "1/3", "2/3", 0.25], ["S", "12k", 0.3339, 0, 0.135]], "relaxed_in": "r²SCAN", "starting_structure": "a measured one from the Crystallography Open Database"}, "ground_state": {"method": "r²SCAN", "program": "dft", "energy_above_hull_meV_per_atom": 0, "magnetic_order": "none"}, "notes_on_the_results": {"notes": ["The cheapest pair is Ge–Nb2 (4.77 Å), whose exchange takes 2.74 eV.", "The mean distance to the atoms that were nearest to each site goes from 2.67 to 2.56 Å with Nb on Ge's site (6 S) and from 2.48 to 2.56 Å with Ge on Nb2's site (6 S, which end at 2.35 to 2.95 Å). Those atoms are each site's nearest before the swap, and needn't be so afterwards.", "The exchanged atoms' moments: Nb +1.0 μB, against +0.0 on its own site. Each is counted in a sphere whose size follows the atom's shortest bond, so part of a change can come from that. It has a moment of 1.68 μB.", "One S lies 7.1 Å away, about as far as the supercell reaches, yet its bond to one Ge, which is 4.8 Å from the defect, goes from 2.67 to 2.52 Å. So the distortion may be that of the defect and its copies together, and a lone one's may differ. A learned potential (PET-OMat) gave DFT its first guesses, and found no other low minimum by pushing the atoms around this pair, leaving aside any in which it goes back. Also relaxed: Ge–Nb1 (3.39 Å), 0.49 eV higher. That comparison is only on the relaxation's coarser k-points."]}, "run_times": {"this_property": ["The learned potential PET-OMat, relaxations of a supercell with an antisite pair (60 atoms, 2 defect positions): 31 s on 16 vCPUs (AMD EPYC).", "r²SCAN relaxation in a fixed cell, 5 runs (60 atoms, 18 k-points): from 60 s (8 steps) to 4.0 min (spin-polarised, 7 steps) on 16 vCPUs (AMD EPYC), summing to 10 min.", "r²SCAN single point, 3 runs: from 14 s (20 atoms, 540 k-points) to 81 s (60 atoms, 18 k-points, spin-polarised) on 16 vCPUs (AMD EPYC), summing to 2.7 min.", "r²SCAN single point (20 atoms, 54 k-points): 9 s on 4 vCPUs (AMD EPYC).", "r²SCAN single point (60 atoms, 180 k-points, spin-polarised): 7.2 min on 32 vCPUs (AMD EPYC).", "Together these used 7.4 vCPU-hours.", "Its runs, timed or not, include those on the perfect crystal."]}}